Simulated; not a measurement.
{"formula": "GaAsO4", "space_group": "P3_121", "property": "lattice thermal conductivity", "of": {"temperature_K": 300}, "method": {"name": "the phonons' Boltzmann equation with three-phonon, four-phonon and isotope scattering, and wave-like tunnelling between branches, on forces from r²SCAN", "program": "The DFT code, phono3py 4.13 and FourPhonon 1.3, with our own scripts for the force constants", "known_error": "In our test of r²SCAN near 300 K on 44 crystals that are bonded in three dimensions, it lay typically 13% above single crystals' measured values and 50% above polycrystals', and one in ten was off by a factor of 2."}, "notes": ["The conductivity is a mean over directions, for the perfect lattice as it is at 0 K, whether or not that survives to this temperature.", "The force constants were fitted to the forces in 78 randomly displaced supercells, with Born charges found by perturbation theory with r²SCAN.", "The strongest bonds set the cubic forces' share, which says little of a loosely held atom.", "The carriers' medians are weighted by the heat that each mode carries, and that of the free path needn't be the product of the other two. These medians follow whichever modes still carry the heat, so more scattering can raise them.", "Branches are counted from the lowest at each wavevector.", "The phonons' mesh has 405 wavevectors, and a listed mode's share of the heat is that of all its equivalent wavevectors together. The modes nearest Γ also stand for the longer waves that the mesh misses, so their shares, and those of the lowest frequencies, depend on the mesh. The four-phonon rates are sampled at random, so the lifetime and share of a mode that is scattered mostly that way can be far off.", "Tunnelling between branches is in the conductivity, and is left out of the shares of the heat and of the medians.", "The grains' walls are taken to scatter every phonon. The values by axis within one grain have the bulk crystal's tunnelling.", "An element's sites are numbered in the order in which the structure lists them.", "Wavevectors q are in the reciprocal axes of the conventional cell.", "The remaining notes are on the crystal's structure and ground state.", "The gap in r²SCAN is typically 20 to 30% too narrow, by our tests."], "values": {"conductivity_W_per_m_K": 4.0, "conductivity_by_axis_W_per_m_K": {"a": 3.2, "b": 3.2, "c": 5.7}, "isotopically_pure_conductivity_W_per_m_K": 4.0, "conductivity_in_100_nm_grains_W_per_m_K": 2.9, "conductivity_by_axis_within_one_100_nm_grain_W_per_m_K": {"a": 2.3, "b": 2.3, "c": 3.9}, "frequency_below_which_heat_is_carried_in_100_nm_grains_cm-1": {"50%": 58, "90%": 152}, "percent_of_heat_by_the_lowest_three_branches_in_100_nm_grains": 56, "lattice_thermal_diffusivity_mm2_per_s": 1.9, "isochoric_heat_capacity_MJ_per_m3_K": 2.13, "heat_carriers": {"median_free_path_nm": 30, "median_speed_km_per_s": 2.3, "median_lifetime_ps": 12, "percent_of_heat_capacity_that_carries_half_the_heat": 1.2}, "frequency_below_which_heat_is_carried_cm-1": {"50%": 46, "90%": 120}, "percent_of_heat_by_frequency_cm-1": {"0 to 20": 6, "20 to 40": 31, "40 to 60": 27, "60 to 80": 17, "80 to 100": 7, "100 to 120": 2, "120 to 140": 2, "140 to 160": 2, "160 to 180": 2, "over 180": 5}, "percent_of_heat_by_branch": {"1": 19, "2": 25, "3": 22, "4": 9, "5": 10, "6": 4, "7 to 54": 11}, "modes_that_carry_the_most_heat": [{"branch": 2, "at": "q = (1/9, 0, 0)", "equivalent_wavevectors": 6, "frequency_cm-1": 22, "speed_km_per_s": 2.6, "lifetime_ps": 61, "percent_of_heat": 5.5}, {"branch": 3, "at": "q = (1/9, 0, 1/5)", "equivalent_wavevectors": 6, "frequency_cm-1": 43, "speed_km_per_s": 4.2, "lifetime_ps": 22, "percent_of_heat": 4.3}, {"branch": 3, "at": "q = (0, 0, 1/5)", "equivalent_wavevectors": 2, "frequency_cm-1": 28, "speed_km_per_s": 4.7, "lifetime_ps": 62, "percent_of_heat": 4.2}, {"branch": 1, "at": "q = (0, 1/9, 1/5)", "equivalent_wavevectors": 6, "frequency_cm-1": 23, "speed_km_per_s": 2.2, "lifetime_ps": 57, "percent_of_heat": 2.9}, {"branch": 3, "at": "q = (1/9, 0, 0)", "equivalent_wavevectors": 6, "frequency_cm-1": 31, "speed_km_per_s": 3.6, "lifetime_ps": 16, "percent_of_heat": 2.8}, {"branch": 3, "at": "q = (0, 1/9, 1/5)", "equivalent_wavevectors": 6, "frequency_cm-1": 44, "speed_km_per_s": 4.3, "lifetime_ps": 12, "percent_of_heat": 2.4}, {"branch": 2, "at": "q = (0, 0, 1/5)", "equivalent_wavevectors": 2, "frequency_cm-1": 15, "speed_km_per_s": 2.9, "lifetime_ps": 91, "percent_of_heat": 2.3}, {"branch": 1, "at": "q = (1/9, 0, 0)", "equivalent_wavevectors": 6, "frequency_cm-1": 17, "speed_km_per_s": 1.9, "lifetime_ps": 42, "percent_of_heat": 2.2}], "heat_capacity_weighted_anharmonic_linewidth_percent_of_frequency": 2.2, "cubic_forces_at_classical_thermal_displacements_percent_of_harmonic": 16, "four_phonon_percent_of_heat_carrying_phonons_scattering": 30, "tunnelling_percent_of_conductivity": 8}, "structure": {"cell": {"a": 4.999, "c": 11.439}, "sites": [["Ga", "3a", 0.451, 0, "1/3"], ["As", "3b", 0.4491, 0, "5/6"], ["O", "6c", 0.0801, 0.6825, 0.2836], ["O", "6c", 0.1014, 0.7044, 0.7949]], "relaxed_in": "r²SCAN", "starting_structure": "a measured one from the Crystallography Open Database"}, "ground_state": {"method": "r²SCAN", "program": "dft", "energy_above_hull_meV_per_atom": 0, "magnetic_order": "none"}, "notes_on_the_results": {"notes": ["The conductivity would be 45% higher without four-phonon scattering, and 1% lower in the relaxation-time approximation.", "Our own correction for the longest sound waves, which phono3py's mesh samples poorly, gives 12% of the conductivity.", "Tunnelling isn't calculated again for the mean values without four-phonon scattering, with one isotope of each element and in grains, but is held at 0.34 W/(m K).", "By the fitted force constants, the lowest optical mode at Γ is 43 cm⁻¹, moving the atoms mostly perpendicular to c, with 35% of its kinetic energy on Ga, 33% on As and 32% on O (17% on O2 and 15% on O1); and the lowest mode of the waves that double the cell, at A, is 31 cm⁻¹, moving the atoms mostly perpendicular to c, with 35% of its kinetic energy on Ga, 35% on As and 30% on O (15% on O2 and 15% on O1). Under 40 cm⁻¹ the fit can be off by tens of cm⁻¹, and can hide a weak instability.", "A separate calculation of its harmonic spectrum, by frozen waves, found no imaginary mode at its own wavevectors."]}, "run_times": {"this_property": ["Drawing of randomly displaced supercells: 2 s on 4 vCPUs (AMD EPYC).", "r²SCAN single point, 42 runs: from 12 s (54 atoms, 4 k-points) to 46 s (90 atoms, 2 k-points) on 4 vCPUs (AMD EPYC), summing to 15 min.", "r²SCAN single point, 40 runs: from 8 s (72 atoms, 4 k-points) to 21 s (90 atoms, 2×2×2 k-mesh) on 16 vCPUs (AMD EPYC), summing to 8.8 min.", "r²SCAN DFPT permittivity and Born charges with their ground state (18 atoms, 50 k-points, further k-points of its own for the field's response): 12 s on 16 vCPUs (AMD EPYC).", "phono3py and FourPhonon, phonon Boltzmann transport with three-phonon scattering and randomly sampled four-phonon processes, after a fit of force constants to given forces (18 atoms, 405 three-phonon q-points): 4.3 min on 16 vCPUs (AMD EPYC).", "Together these used 4.6 vCPU-hours."]}}